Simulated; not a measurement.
{"fragment": "BH2", "formula": "BH2", "covered_by": "F*, 14 in the cell, or 12.8 a nm²", "face": "Ir(211)", "about": "Part of a network of reactions for the thermal atomic layer deposition of Ir on itself. The slab was cut from the crystal at rev-vdW-DF2's lattice (a = 3.859 Å), and is 8.5 Å thick, with its lowest 50% of atoms held. It has (111) terraces three atoms wide, between (100) steps. In rev-vdW-DF2's tests of this slab with Cl, CO and an adatom, a finer k-mesh than the energies' moved an energy of adsorption by up to 0.008 eV (0.4%), a wider cell (where the site was the same) by 0.009 eV (0.5%), and more held layers by 0.02 eV (1.2%), where the percentages are of those energies' mean size.", "method": "Plane-wave PAW DFT in our DFT code. rev-vdW-DF2 made the structures and vibrations, from starts that learned potentials proposed, and r²SCAN+rVV10, optB88-vdW and RPBE are single points on those structures. optB88-vdW is close kin to rev-vdW-DF2, so their agreement shows little. RPBE has no dispersion, so it binds large fragments too weakly, to the slab and to each other. A star marks what is adsorbed. Energies are electronic, with no zero-point energy unless they say so. PET-MAD ran with D3 dispersion. The slab is Ir72, with its lowest 36 atoms held, in a cell of 1.09 nm² by 25 Å, with a dipole correction. Its k-mesh is 2×2 shifted for structures and 3×3 shifted for energies, which are extrapolated from a Gaussian smearing of 0.2 eV. Each energy had a search for lower electronic states. rev-vdW-DF2's also tested for a magnet, and the other methods have spin only where it found one. In a bond or a structure the slab's atoms are marked (s) and the layer's (l), and z is from the slab's highest atom under the layer alone. Atoms count as bonded within 1.22 times the sum of their covalent radii plus 0.1 Å, and hollows of different stacking aren't told apart. Wavenumbers are with the slab held still, so by the reduced mass the stretch of a bond to one of its atoms is too low, by up to about half where that atom is much the lighter. The layer is held still too, so the stretch of a heavy atom's bond to one of its light atoms can be several times too low. The layer's copies are spectators, and whatever the equation names is added to them. Every structure has that same count, which stay whole on the slab but are arranged anew, and its energy is taken against the layer alone, as its own search arranged it, which needn't be the lowest way. What is added can squeeze the spectators into the rest of a small cell, which can cost more than on a wide face at this coverage. Only a metal atom that is added, bare or in a complex, may bond to spectators, and not if one of its ligands is their like. Any other bond to one counts as another species, and so as another step. Whether such a layer would form, or last at a process's temperature, isn't tested here.", "the_layer_alone_in_rev-vdW-DF2": {"copies_by_their_bonds": {"F to 2 Ir": 8, "F to 1 Ir": 6}}, "known_errors": ["Against 9 binding energies of H, O and small molecules on Ru, Rh and Ir, derived from measurements, the mean absolute error was 0.33 eV (29% of the mean size) in rev-vdW-DF2, 0.49 (43%) in r²SCAN+rVV10, 0.33 (29%) in optB88-vdW and 0.29 (25%) in RPBE. In rev-vdW-DF2, all of them were too strong. RPBE's error is mostly that of NH₃ and two alkanes, which it binds too weakly or not at all. In rev-vdW-DF2, 7 differences between them of over 0.2 eV (0.61 on average) were 25% off, and 100% had the right sign. So rev-vdW-DF2 missed our pass mark (0.2 eV and 25%, with differences under 50% off and 85% right in sign). Trends between faces are barely tested. No measured case had a halogen, a precursor or a large ligand, or was on Mo or a compound.", "That check is of clean faces. Among spectators only two values were checked, water's binding among O on Ru and CO's barrier to burning among O on Rh (with 0.44 of a layer, against the measured 0.5), and the mean absolute error was 0.18 eV (20% of the mean size) in rev-vdW-DF2, 0.33 (37%) in r²SCAN+rVV10, 0.18 (21%) in optB88-vdW and 0.27 (30%) in RPBE. These are too few for a pass.", "A lower arrangement may exist. A fragment that is no step's reactant has seldom had such a start.", "Of 161 random states and tops on covered faces, a search twice as long from another seed found one lower by over 0.1 eV for 29 (18%), by 1.12 eV at most, and only a higher one for 25. It found one for 1 of the 2 that had none.", "In 14 random cases with no spin in the narrower cells, VASP's r²SCAN+rVV10 gave the saddles' heights over their two ends within 0.008 eV of this program's on average (1.0% of their mean size), and 0.04 eV at worst."], "search": "The learned potential PET-MAD relaxed 68 starts, and then 32 changes to the lowest. Some were set aside, as a spectator rose out of contact with the slab (20 starts); it broke up (15 starts); it bonded to a spectator (9 starts). Another learned potential relaxed the lowest again. DFT relaxed 4 of the proposed structures.", "reaction": "BH3(g) → BH2* + 0.5 H2(g)", "its_energy_eV": {"covered": {"rev-vdW-DF2": -1.86, "r²SCAN+rVV10": -2.37, "optB88-vdW": -1.64, "RPBE": -0.95, "range": "1.42 eV, 83% of their mean size (0.73 eV without RPBE)", "signs": "agree"}, "clean": {"rev-vdW-DF2": -2.45, "r²SCAN+rVV10": -2.79, "optB88-vdW": -2.23, "RPBE": -2.01}}, "rise_from_the_clean_face_eV": {"rev-vdW-DF2": 0.59, "r²SCAN+rVV10": 0.42, "optB88-vdW": 0.59, "RPBE": 1.05, "range": "0.63 eV, 95% of their mean size (0.17 eV without RPBE)", "signs": "agree"}, "in_rev-vdW-DF2": {"bonded": "B to 3 Ir; H to 1 Ir", "bonded_on_the_clean_face": "B to 3 Ir; H to 1 Ir (×2)", "bonds_to_the_slab_Å": {"B1–Ir(s)": [2.11, 2.12, 2.14], "H3–Ir(s)": [1.66]}, "own_bonds_Å": {"B1–H2": 1.2}, "bader_charge_e": 0.46, "bader_charges_e": {"B1": 1.0, "H2": -0.47, "H3": -0.07}, "work_function_eV": {"the_layer_alone": 7.7, "with_it": 7.41}, "wavenumbers_cm-1": "328 367 530 577 627 643 870 1940 2596", "to_the_nearest_spectators_Å": ["H3–F(l) 2.31", "B1–F(l) 3.02", "B1–F(l) 3.02"], "structure_Å": "B1 0.00 0.00 1.12; H2 -0.15 -0.20 2.30; H3 -0.96 -1.11 0.69; Ir(s) -0.56 -0.63 -0.84; Ir(s) -0.26 1.82 0.06; Ir(s) 1.81 0.18 0.05; F(l) -1.07 -3.41 0.52; F(l) -1.34 2.66 1.63; F(l) 1.34 -2.71 1.02"}, "doubts": ["Some of these results are doubtful; see the notes after them."], "notes_on_the_results": {"doubts": ["BH2* is 0.37 eV higher in rev-vdW-DF2 in the lowest pose found with no bond past the usual limit.", "In rev-vdW-DF2 1 of 3 starts of BH2* on the clean face didn't stay as they were. The lowest of those became BH* + H*, 0.32 eV below the given state, which may be short-lived."]}, "run_times": ["a search for a fragment's layers with the learned potential PET-MAD (98 atoms): 3,313 s on 16 vCPUs (AMD EPYC).", "anneals by molecular dynamics, and relaxations with a learned potential, and not DFT (86 atoms): 99 s on one shared H100.", "relaxations with a learned potential, and not DFT, 2 runs (86 to 89 atoms): 2 s each on one shared H100.", "rev-vdW-DF2 relaxation of a slab in our DFT code, 9 runs (86 to 89 atoms): 66 to 620 s each on 16 vCPUs (AMD EPYC, Intel Xeon).", "rev-vdW-DF2 single point on a slab in our DFT code, with a search for lower electronic states, 3 runs (86 to 89 atoms): 36 to 724 s each on 16 vCPUs (AMD EPYC, Intel Xeon).", "a search for a fragment's poses with the learned potential PET-MAD (75 atoms): 208 s on 16 vCPUs (AMD EPYC).", "a search for a fragment's poses among spectators with the learned potential PET-MAD (89 atoms): 851 s on 16 vCPUs (Intel Xeon).", "r²SCAN+rVV10 single point on a slab in our DFT code, with a search for lower electronic states, 2 runs (86 to 89 atoms): 187 to 366 s each on 16 vCPUs (AMD EPYC, Intel Xeon).", "optB88-vdW single point on a slab in our DFT code, with a search for lower electronic states, 2 runs (86 to 89 atoms): 60 to 107 s each on 16 vCPUs (AMD EPYC, Intel Xeon).", "RPBE single point on a slab in our DFT code, with a search for lower electronic states, 2 runs (86 to 89 atoms): 50 to 53 s each on 16 vCPUs (AMD EPYC).", "rev-vdW-DF2 force constants of an adsorbate by finite differences in our DFT code (89 atoms): 326 s on 16 vCPUs (AMD EPYC)."]}